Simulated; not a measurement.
{"series": "Responses to fields and strains: AlN with 8 X on cation sites and 8 Ti on cation sites, in a cell of 48 formula units, as a film at 0% strain", "what_changes": "the element X", "about": "These values are gathered from the members' own records, and the series may have further members that aren't given here. A pair of members is compared in the methods that have both. The methods disagree on it if two put it in opposite orders, each by more than any stated margin, and it's otherwise too close to tell if one is within that margin. Signs are counted likewise. A percentage is null where the mean size is within the margin. Agreement between methods doesn't show that they're right.", "quantities": [{"quantity": "the wurtzite phase's static permittivity along c", "methods_and_checks": ["DFT, for one domain at 0 K, from structures that the learned potential PET-MAD proposed. Each functional has its own relaxations. Against measurements, the static permittivity of stress-free cells in r²SCAN+rVV10 had errors of −35 to +15% (9 values) in AlN and its alloys."], "members": [{"member": "Mg", "r²SCAN+rVV10": 11.67, "r²SCAN": 11.68, "PBEsol": 12.6, "LDA": 12.36}, {"member": "Ca", "r²SCAN+rVV10": 12.68, "r²SCAN": 12.95, "PBEsol": 13.55, "LDA": 13.15}, {"member": "Zn", "r²SCAN+rVV10": 12.3, "r²SCAN": 12.35, "PBEsol": 13.28, "LDA": 12.98}], "agreement": {"margin": 0.05, "all methods": {"on_each_member's_sign": {"agree": 3, "disagree": 0}, "on_each_pair's_order": {"agree": 3, "disagree": 0}}, "r²SCAN against r²SCAN+rVV10": {"on_each_member's_sign": {"agree": 3, "disagree": 0}, "on_each_pair's_order": {"agree": 3, "disagree": 0}, "mean_difference": 0.11, "mean_absolute_difference_as_percent_of_the_mean_size": 0.9, "mean_absolute_difference_in_changes_between_members_as_percent_of_their_mean_size": 25.7}, "PBEsol against r²SCAN+rVV10": {"on_each_member's_sign": {"agree": 3, "disagree": 0}, "on_each_pair's_order": {"agree": 3, "disagree": 0}, "mean_difference": 0.927, "mean_absolute_difference_as_percent_of_the_mean_size": 7.6, "mean_absolute_difference_in_changes_between_members_as_percent_of_their_mean_size": 10.9}, "LDA against r²SCAN+rVV10": {"on_each_member's_sign": {"agree": 3, "disagree": 0}, "on_each_pair's_order": {"agree": 3, "disagree": 0}, "mean_difference": 0.613, "mean_absolute_difference_as_percent_of_the_mean_size": 5.0, "mean_absolute_difference_in_changes_between_members_as_percent_of_their_mean_size": 21.8}}}, {"quantity": "the wurtzite phase's e33, in C/m²", "methods_and_checks": ["DFT, for one domain at 0 K, from structures that the learned potential PET-MAD proposed. Each functional has its own relaxations. Against measurements, the constants e of stress-free cells in r²SCAN+rVV10 had errors of −13 to +24% (14 values) in AlN and its alloys."], "members": [{"member": "Mg", "r²SCAN+rVV10": 1.9, "r²SCAN": 1.82, "PBEsol": 1.98, "LDA": 2.11}, {"member": "Ca", "r²SCAN+rVV10": 1.49, "r²SCAN": 1.37, "PBEsol": 1.62, "LDA": 1.75}, {"member": "Zn", "r²SCAN+rVV10": 1.61, "r²SCAN": 1.53, "PBEsol": 1.7, "LDA": 1.82}], "agreement": {"margin": 0.015, "all methods": {"on_each_member's_sign": {"agree": 3, "disagree": 0}, "on_each_pair's_order": {"agree": 3, "disagree": 0}}, "r²SCAN against r²SCAN+rVV10": {"on_each_member's_sign": {"agree": 3, "disagree": 0}, "on_each_pair's_order": {"agree": 3, "disagree": 0}, "mean_difference": -0.0933, "mean_absolute_difference_as_percent_of_the_mean_size": 5.6, "mean_absolute_difference_in_changes_between_members_as_percent_of_their_mean_size": 9.8}, "PBEsol against r²SCAN+rVV10": {"on_each_member's_sign": {"agree": 3, "disagree": 0}, "on_each_pair's_order": {"agree": 3, "disagree": 0}, "mean_difference": 0.1, "mean_absolute_difference_as_percent_of_the_mean_size": 6.0, "mean_absolute_difference_in_changes_between_members_as_percent_of_their_mean_size": 12.2}, "LDA against r²SCAN+rVV10": {"on_each_member's_sign": {"agree": 3, "disagree": 0}, "on_each_pair's_order": {"agree": 3, "disagree": 0}, "mean_difference": 0.227, "mean_absolute_difference_as_percent_of_the_mean_size": 13.6, "mean_absolute_difference_in_changes_between_members_as_percent_of_their_mean_size": 12.2}}}, {"quantity": "the wurtzite phase's d33 with its plane clamped, in pm/V", "methods_and_checks": ["DFT, for one domain at 0 K, from structures that the learned potential PET-MAD proposed. Each functional has its own relaxations. Against measurements, the constants d of stress-free cells in r²SCAN+rVV10 had errors of −22 to +28% (9 values) in AlN and its alloys."], "members": [{"member": "Mg", "r²SCAN+rVV10": 7.33, "r²SCAN": 6.98, "PBEsol": 8.44, "LDA": 8.75}, {"member": "Ca", "r²SCAN+rVV10": 6.12, "r²SCAN": 5.67, "PBEsol": 7.28, "LDA": 7.59}, {"member": "Zn", "r²SCAN+rVV10": 5.42, "r²SCAN": 5.14, "PBEsol": 6.21, "LDA": 6.36}], "agreement": {"margin": 0.05, "all methods": {"on_each_member's_sign": {"agree": 3, "disagree": 0}, "on_each_pair's_order": {"agree": 3, "disagree": 0}}, "r²SCAN against r²SCAN+rVV10": {"on_each_member's_sign": {"agree": 3, "disagree": 0}, "on_each_pair's_order": {"agree": 3, "disagree": 0}, "mean_difference": -0.36, "mean_absolute_difference_as_percent_of_the_mean_size": 5.7, "mean_absolute_difference_in_changes_between_members_as_percent_of_their_mean_size": 8.9}, "PBEsol against r²SCAN+rVV10": {"on_each_member's_sign": {"agree": 3, "disagree": 0}, "on_each_pair's_order": {"agree": 3, "disagree": 0}, "mean_difference": 1.02, "mean_absolute_difference_as_percent_of_the_mean_size": 16.2, "mean_absolute_difference_in_changes_between_members_as_percent_of_their_mean_size": 19.4}, "LDA against r²SCAN+rVV10": {"on_each_member's_sign": {"agree": 3, "disagree": 0}, "on_each_pair's_order": {"agree": 3, "disagree": 0}, "mean_difference": 1.28, "mean_absolute_difference_as_percent_of_the_mean_size": 20.3, "mean_absolute_difference_in_changes_between_members_as_percent_of_their_mean_size": 27.7}}}, {"quantity": "the wurtzite phase's thickness coupling kt², in %", "methods_and_checks": ["DFT, for one domain at 0 K, from structures that the learned potential PET-MAD proposed. Each functional has its own relaxations. Against measurements, the coupling of stress-free cells in r²SCAN+rVV10 had errors of −4 to +94% (7 values) in AlN and its alloys."], "members": [{"member": "Mg", "r²SCAN+rVV10": 11.9, "r²SCAN": 10.9, "PBEsol": 13.0, "LDA": 14.4}, {"member": "Ca", "r²SCAN+rVV10": 7.5, "r²SCAN": 6.4, "PBEsol": 8.9, "LDA": 10.2}, {"member": "Zn", "r²SCAN+rVV10": 7.4, "r²SCAN": 6.7, "PBEsol": 8.3, "LDA": 9.1}], "agreement": {"margin": 0.15, "all methods": {"on_each_member's_sign": {"agree": 3, "disagree": 0}, "on_each_pair's_order": {"agree": 2, "disagree": 1}}, "r²SCAN against r²SCAN+rVV10": {"on_each_member's_sign": {"agree": 3, "disagree": 0}, "on_each_pair's_order": {"agree": 2, "disagree": 0, "too_close_to_tell": 1}, "mean_difference": -0.933, "mean_absolute_difference_as_percent_of_the_mean_size": 10.4, "mean_absolute_difference_in_changes_between_members_as_percent_of_their_mean_size": 8.9}, "PBEsol against r²SCAN+rVV10": {"on_each_member's_sign": {"agree": 3, "disagree": 0}, "on_each_pair's_order": {"agree": 2, "disagree": 0, "too_close_to_tell": 1}, "mean_difference": 1.13, "mean_absolute_difference_as_percent_of_the_mean_size": 12.7, "mean_absolute_difference_in_changes_between_members_as_percent_of_their_mean_size": 11.1}, "LDA against r²SCAN+rVV10": {"on_each_member's_sign": {"agree": 3, "disagree": 0}, "on_each_pair's_order": {"agree": 2, "disagree": 0, "too_close_to_tell": 1}, "mean_difference": 2.3, "mean_absolute_difference_as_percent_of_the_mean_size": 25.7, "mean_absolute_difference_in_changes_between_members_as_percent_of_their_mean_size": 22.2}}}, {"quantity": "the wurtzite phase's C33, in GPa", "methods_and_checks": ["DFT, for one domain at 0 K, from structures that the learned potential PET-MAD proposed. Each functional has its own relaxations. Against measurements, the stiffness of stress-free cells in r²SCAN+rVV10 had errors of −16 to +14% (19 values) in AlN and its alloys."], "members": [{"member": "Mg", "r²SCAN+rVV10": 259.0, "r²SCAN": 261.0, "PBEsol": 235.0, "LDA": 241.0}, {"member": "Ca", "r²SCAN+rVV10": 243.0, "r²SCAN": 242.0, "PBEsol": 222.0, "LDA": 230.0}, {"member": "Zn", "r²SCAN+rVV10": 297.0, "r²SCAN": 298.0, "PBEsol": 274.0, "LDA": 286.0}], "agreement": {"margin": 1.5, "all methods": {"on_each_member's_sign": {"agree": 3, "disagree": 0}, "on_each_pair's_order": {"agree": 3, "disagree": 0}}, "r²SCAN against r²SCAN+rVV10": {"on_each_member's_sign": {"agree": 3, "disagree": 0}, "on_each_pair's_order": {"agree": 3, "disagree": 0}, "mean_difference": 0.667, "mean_absolute_difference_as_percent_of_the_mean_size": 0.5, "mean_absolute_difference_in_changes_between_members_as_percent_of_their_mean_size": 5.6}, "PBEsol against r²SCAN+rVV10": {"on_each_member's_sign": {"agree": 3, "disagree": 0}, "on_each_pair's_order": {"agree": 3, "disagree": 0}, "mean_difference": -22.7, "mean_absolute_difference_as_percent_of_the_mean_size": 8.5, "mean_absolute_difference_in_changes_between_members_as_percent_of_their_mean_size": 5.6}, "LDA against r²SCAN+rVV10": {"on_each_member's_sign": {"agree": 3, "disagree": 0}, "on_each_pair's_order": {"agree": 3, "disagree": 0}, "mean_difference": -14.0, "mean_absolute_difference_as_percent_of_the_mean_size": 5.3, "mean_absolute_difference_in_changes_between_members_as_percent_of_their_mean_size": 13.0}}}]}